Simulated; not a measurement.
{"formula": "Ga6Al", "space_group": "P4/mmm", "property": "relaxed structure and formation energy", "method": {"name": "r²SCAN", "program": "dft", "known_error": "On alloys and other crystals with few anions or none in our tests, it missed measured formation enthalpies by 0.05 eV per atom and volumes by 1.5% on average. Its competing phases and elements may have used any of our builds. Put on one zero, their energies agreed within 0.13 meV per atom in nine of ten, but about one magnetic run in fifty ended in another state."}, "notes": ["A learned potential took the relaxation's first steps, and DFT finished it. No distortion of lower symmetry was looked for, except any that an order of spins or orbitals brings, so the crystal may be unstable against one.", "The hull is built from a list of measured and predicted phases of these elements, in the same method. Most of those were relaxed by a learned potential and then loosely by DFT, which in a few left the potential's cell as it was.", "The states at the Fermi level are averaged over about 0.1 eV.", "A label such as Ga1 counts that element's sites, in the structure's order.", "The formation energy is relative to α-Ga and fcc Al.", "Our list of phases has no other structure of this formula, so none was compared."], "values": {"formation_energy_eV_per_atom": 0.118, "energy_above_hull_meV_per_atom": 118, "cohesive_energy_eV_per_atom": 2.83, "band_gap_eV": 0.0, "states_at_fermi_level_per_eV_per_atom": 0.36, "unenhanced_sommerfeld_coefficient_mJ_per_K2_per_mol_of_atoms": 0.85, "density_g_per_cm3": 5.84, "volume_Å3_per_atom": 18.1, "magnetic_order": "none", "dimensions_of_bonding": 3, "is_polar": false, "nearest_neighbours_Å": {"Ga–Ga": 2.74, "Ga–Al": 2.81}, "neighbours": {"Ga1": "8 Ga at 2.74 Å [distorted cube]", "Ga2": "4 Al at 2.81 Å and 8 Ga at 2.91 Å [cuboctahedron]", "Ga3": "8 Ga (2 at 2.74, 4 at 2.81 and 2 at 2.91 Å) and 2 Al at 2.91 Å", "Al": "12 Ga (4 at 2.81 and 8 at 2.91 Å) [cuboctahedron]"}, "shortest_distances_of_other_pairs_Å": {"Al–Al": 3.97}, "lowest_mixture_of_other_formulas": [{"formula": "Ga", "share_of_atoms": 0.857}, {"formula": "Al", "share_of_atoms": 0.143}], "energy_above_that_mixture_meV_per_atom": 118}, "structure": {"cell": {"a": 3.972, "c": 8.031}, "sites": [["Ga", "1a", 0, 0, 0], ["Ga", "1d", 0.5, 0.5, 0.5], ["Ga", "4i", 0, 0.5, 0.2346], ["Al", "1b", 0, 0, 0.5]], "relaxed_in": "r²SCAN", "before_relaxation": {"source": "a calculated one from the Alexandria database", "space_group": "P4/mmm", "cell": {"a": 4.078, "c": 8.071}, "sites": [["Ga", "1a", 0, 0, 0], ["Ga", "1d", 0.5, 0.5, 0.5], ["Ga", "4i", 0, 0.5, 0.2352], ["Al", "1b", 0, 0, 0.5]]}}, "notes_on_the_results": {"notes": ["No moments survive from a start with parallel spins."]}, "run_times": {"relaxation_and_ground_state": ["The learned potential PET-MAD, first guess at the structure, which DFT may not use (7 atoms): 11 s on 4 vCPUs (AMD EPYC).", "r²SCAN single point, 3 runs (7 atoms): from 5 s (64 k-points, spin-polarised) to 6 s (294 k-points, spin-polarised, light settings) on 4 vCPUs (AMD EPYC), summing to 16 s.", "r²SCAN relaxation (7 atoms, 294 k-points, 8 steps): 17 s on 4 vCPUs (Intel Xeon).", "r²SCAN relaxation (7 atoms, 648 k-points, 6 steps): 8 s on 16 vCPUs (AMD EPYC).", "r²SCAN single point with band energies (7 atoms, 384 k-points, bands at 164 k-points): 12 s on 4 vCPUs (Intel Xeon).", "Together these used 5.9 vCPU-minutes."]}}